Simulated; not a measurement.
{"formula": "MnAl2TeO8", "space_group": "Cmmm", "property": "band gap", "method": {"name": "HSE06, without phonons or spin–orbit coupling, but for the values that name the coupling", "program": "dft", "known_error": "In our tests on 44 magnetic insulators of 3d metals, HSE06 missed the measured gap, mostly an edge of absorption, by 0.7 eV on average, and was usually too wide."}, "notes": ["Whether the gap is direct is judged in the zone of the magnetic cell, which is twice as large as the crystal's primitive cell and folds its bands.", "Excitations within a partly filled d shell can absorb light far below this gap.", "That is with the moments along c, and is only an estimate, since a magnet's band edges may be other states in the two methods.", "The remaining notes are on the crystal's structure and ground state.", "r²SCAN+U can choose the wrong magnetic order, or give one to a crystal that really has none."], "structure": {"cell": {"a": 6.172, "b": 6.412, "c": 5.829}, "sites": [["Mn", "2a", 0, 0, 0], ["Al", "4l", 0, 0.5, 0.2395], ["Te", "2d", 0, 0, 0.5], ["O", "4g", 0.3037, 0, 0], ["O", "4h", 0.3097, 0, 0.5], ["O", "8n", 0, 0.1951, 0.2498]], "relaxed_in": "r²SCAN+U (U = 1.7 eV on Mn)", "starting_structure": "a calculated one from the Alexandria database"}, "values": {"band_gap_eV": 2.95, "gap_type": "indirect", "least_direct_gap_eV": 3.01, "band_gap_with_spin_orbit_eV": 2.95, "sizes_of_the_largest_moments_within_atomic_spheres_μB": {"Mn": 2.61}}, "ground_state": {"method": "r²SCAN+U", "program": "dft", "energy_above_hull_meV_per_atom": 40, "band_gap_eV": 1.67, "band_gap_with_spin_orbit_eV": 1.67, "magnetic_order": "antiferromagnetic"}, "notes_on_the_results": {"notes": ["Spin–orbit coupling doesn't change the gap in r²SCAN+U on this structure, and so is taken not to change HSE06's."]}, "run_times": {"this_property": ["HSE06 single point with band energies (24 atoms, 36 k-points, bands at 7 k-points, spin-polarised): 56 s on 16 vCPUs (AMD EPYC)."]}}